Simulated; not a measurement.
{"formula": "Ra2GdNpO6", "space_group": "Fm-3m", "property": "Bader charges", "method": {"name": "r²SCAN+U (U = 1 eV on Np), with Bader's analysis of the density", "program": "our DFT code", "known_error": "In our tests on over 100 crystals, our DFT code's and VASP's mean charges of an element differed by 0.01 e in the median, and by about 0.3 e at most, in perchlorates, where our DFT code's match a calculation with all the electrons."}, "notes": ["A Bader charge is not an oxidation state: in a salt it's usually smaller, and in an alloy it also counts how the atoms share the space.", "Our own script averages the atoms' charges, and gives any maximum of the density on a bond between two like atoms of a non-metal or metalloid to those atoms.", "The values leave out spin–orbit coupling.", "The remaining notes are on the crystal's structure and ground state.", "Nearly all the compounds of Ra from which the hull is built are copies of like elements' compounds, so a missing competing phase is likelier than usual.", "The ground state's moments on neptunium are the spins alone, without the orbital moments that spin–orbit coupling brings. The real moments on neptunium, and their order, may be quite different, or they may vanish.", "With spin–orbit coupling a gap in r²SCAN+U is usually too narrow, so it needn't be nearer the real one than the gap without.", "r²SCAN+U can choose the wrong magnetic order, or give one to a crystal that really has none."], "caution": "The crystal's structure or ground state is in some doubt; see the notes after the results.", "structure": {"cell": {"a": 8.851}, "sites": [["Ra", "8c", 0.25, 0.25, 0.25], ["Gd", "4a", 0, 0, 0], ["Np", "4b", 0.5, 0.5, 0.5], ["O", "24e", 0.2576, 0, 0]], "relaxed_in": "r²SCAN+U (U = 1 eV on Np)", "starting_structure": "a guess, made by putting other elements into another crystal's structure, with its cell estimated from like compounds, by learned potentials and a fit to DFT's volumes"}, "values": {"mean_charges_e": {"Ra": 1.62, "Gd": 2.12, "Np": 2.64, "O": -1.33}, "mean_basin_volumes_Å3": {"Ra": 27.5, "Gd": 14.0, "Np": 14.6, "O": 15.0}}, "ground_state": {"method": "r²SCAN+U", "program": "our DFT code", "energy_above_hull_meV_per_atom": 0, "magnetic_order": "ferromagnetic", "kind_of_order_is_decided_in_this_method": false}, "notes_on_the_results": {"notes": ["The remaining notes are on the crystal's structure and ground state.", "The magnetic order is undecided, since the lowest states are too close to rank with confidence.", "The gap depends on the order: in r²SCAN+U and on the same k-points, another state, with opposed spins and no net moment, has a gap that is 0.21 eV wider.", "An order of the f orbitals strains the crystal by up to 0.3% and shifts atoms by up to 0.01 Å, which is averaged out in the structure that is given."]}, "run_times": {"this_property": ["Our DFT code, r²SCAN+U single point with Bader charges (10 atoms, 6×6×6 k-mesh, spin-polarised): 82 s on 4 vCPUs (Intel Xeon)."]}}